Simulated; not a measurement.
{"formula": "Ca2Mg3Cu4", "space_group": "C2/m", "property": "plasma frequency and Fermi velocity", "method": {"name": "r²SCAN", "program": "The DFT code and BoltzTraP2 26.3.1", "known_error": "In our tests on 28 metals, its plasma frequencies missed the measured ones by 13% in the median and were mostly too high, most of all in the magnets Fe and FeSn, at 1.7 and 2.6 times the measured."}, "notes": ["BoltzTraP2 interpolated the bands from 6898 irreducible k-points. The sums over the Fermi surface are at 300 K, without spin–orbit coupling. The plasma frequency is Drude's, unscreened. All electrons are taken to have one mean free path λ, which isn't calculated. Correlations that make electrons heavier are left out."], "values": {"plasma_frequency_eV": 5.05, "rms_fermi_velocity_1e5_m_per_s": 7.19, "resistivity_times_mean_free_path_1e-16_ohm_m2": 14.7, "lowest_plasma_frequency_eV": 4.28, "highest_plasma_frequency_eV": 5.95, "resistivity_times_mean_free_path_along_best_axis_1e-16_ohm_m2": 11.2, "resistivity_times_mean_free_path_along_worst_axis_1e-16_ohm_m2": 19.3}, "structure": {"cell": {"a": 15.463, "b": 4.182, "c": 5.572, "beta": 98.58}, "sites": [["Ca", "4i", 0.3348, 0, 0.9162], ["Mg", "2a", 0, 0, 0], ["Mg", "4i", 0.1046, 0, 0.5487], ["Cu", "4i", 0.2687, 0, 0.4053], ["Cu", "4i", 0.4964, 0, 0.2864]], "relaxed_in": "r²SCAN", "starting_structure": "a calculated one from the Alexandria database"}, "ground_state": {"method": "r²SCAN", "program": "dft", "energy_above_hull_meV_per_atom": 61, "magnetic_order": "none"}, "notes_on_the_results": {"notes": ["The plasma frequency is 5.95 eV along b, 4.77 at 10° from c and 4.28 at 10° from the normal to the bc plane, with a root mean square of 5.05. On their own k-mesh, these sums have 0.37 states per eV and atom at the Fermi level.", "The resistivity times λ is 11.2 × 10⁻¹⁶ Ω m² along b, 15.9 at 13° from c and 19.3 at 13° from the normal to the bc plane, with a harmonic mean of 14.7."]}, "run_times": {"this_property": ["r²SCAN single point with band energies, 15 runs (9 atoms, 288 k-points): from 11 s (bands at 113 k-points) to 31 s (bands at 946 k-points) on 16 vCPUs (AMD EPYC), summing to 5.6 min.", "BoltzTraP2, band interpolation and Boltzmann transport, 4 runs (9 atoms, 5 bands): from 5 s (113 irreducible k-points) to 30 s (2,507 irreducible k-points) on 4 vCPUs (AMD EPYC), summing to 50 s.", "BoltzTraP2, band interpolation and Boltzmann transport (9 atoms, 5 bands, 6,898 irreducible k-points): 2.1 min on 32 vCPUs (AMD EPYC).", "Together these used 2.7 vCPU-hours."]}}